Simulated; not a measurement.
{"step": "ZrBr4* + SiH3* → ZrBr3* + SiH3Br*", "face": "ZrSi₂(021)", "about": "Part of a network of reactions for the thermal atomic layer deposition of ZrSi2 on itself. The slab was cut from the crystal at rev-vdW-DF2's lattice (a = 3.698, b = 14.789, c = 3.674 Å), and is 8.9 Å thick, with its lowest 56% of atoms held and Si outermost. In rev-vdW-DF2 it had the lowest surface energy, by only 2.8%, of 36 endings of 9 low-index faces that aren't polar, each in its smallest cell, at chemical potentials midway between those of the film's equilibria with its two neighbouring solids. In rev-vdW-DF2's tests of this slab with Cl, CO and an adatom, a finer k-mesh than the energies' moved an energy of adsorption by up to 0.02 eV (1.3%), a wider cell (where the site was the same) by 0.03 eV (2.3%), and more held layers by 0.10 eV (7.1%), where the percentages are of those energies' mean size. By rev-vdW-DF2's static energies this ending would take up more Si even at the film's Si-poor limit, so a lone fragment here binds to a face that would probably be partly covered.", "method": "Plane-wave PAW DFT in our DFT code. rev-vdW-DF2 made the structures and vibrations, from starts that learned potentials proposed, and r²SCAN+rVV10, optB88-vdW and RPBE are single points on those structures. optB88-vdW is close kin to rev-vdW-DF2, so their agreement shows little, and RPBE has no dispersion, so it binds large fragments too weakly. A star marks what is adsorbed. Each fragment is alone in its cell on a clean face, where a film that grows is crowded and rough. Energies are electronic, with no zero-point energy unless they say so. The slab is Zr18Si36, with its lowest 30 atoms held, in a cell of 0.92 nm² by 27.5 Å, with a dipole correction. Its k-mesh is 2×2 shifted for structures and 3×3 for energies, which are extrapolated from a Gaussian smearing of 0.2 eV. Each energy had a search for lower electronic states. rev-vdW-DF2's also tested for a magnet, and the other methods have spin only where it found one. Wavenumbers are with the slab held still, so by the reduced mass the stretch of a bond to one of its atoms is too low, by up to about half where that atom is much the lighter. Reactants and products are each at their lowest found, and apart, from runs that aren't among those timed here. For a metal complex that any cycle doses, a whole silane, H2, O2, O3 and N2O, that is only among the forms in which it lands from the gas. Atoms count as bonded within 1.22 times the sum of their covalent radii plus 0.1 Å, and hollows of different stacking aren't told apart.", "search": "The learned potential PET-MAD began 36 scans and 80 guesses with the bonds half made, and refined the lowest, which it also tried at 24 other places. Another learned potential climbed from 32 copies of the lowest tops. DFT tried 3 of the lowest paths, and a lower one may exist. Moves between sites and conformers are taken to be faster than the step. One calculator jumped between all these structures, which is the likely cause of any warning on its trajectory's energy.", "known_errors": ["Against 15 barriers of small molecules on Ru, Rh, Ir and NiAl, derived from measurements (three are those of functionals that match molecular beams, one of them RPBE), the mean absolute error was 0.41 eV (46% of the mean size) in rev-vdW-DF2, 0.50 (55%) in r²SCAN+rVV10, 0.35 (39%) in optB88-vdW and 0.16 (18%) in RPBE. On average rev-vdW-DF2 put the 7 from the gas 0.56 eV (77%) too low, the 5 splittings on the surface 0.29 eV (31%) too low and the 3 recombinations 0.28 eV (22%) too high. In rev-vdW-DF2, 29 differences between them of over 0.2 eV (0.87 on average) were 58% off, and 86% had the right sign. So rev-vdW-DF2 missed our pass mark (0.2 eV and 25%, with differences under 50% off and 85% right in sign). RPBE met it. Trends between faces are barely tested. No measured case had a halogen, a precursor or a large ligand, or was on Mo or a silicide.", "In all 26 whole reactions that were checked against tabulated enthalpies (of metal halides, carbonyls and RuO₄), all four methods put the way from the gaseous precursor to the film too far uphill, by a mean 1.6 to 1.9 eV a molecule (47% to 57% of the mean size). Their spread doesn't show this error, and how it's shared among the steps is unknown.", "A random 162 steps were searched again on PET-MAD alone, about three times as hard and from another seed. In rev-vdW-DF2 its top was over 0.1 eV lower (about 14% of a typical barrier) in 24, and that much higher in 11. Only 10 of the lower ones were converged saddles that lead to the products, and those were at most 0.5 eV lower.", "As a test of the program alone, VASP made r²SCAN+rVV10 single points on the same structures for 1099 steps of smaller fragments without spin. Its barriers differed from our DFT code's by a mean 0.004 eV (0.6% of their mean size), and by at most 0.03."], "outcome": "The top is a saddle that was converged on DFT's forces, with a negative curvature along its mode. DFT relaxations from its two sides gave the structures before and after it. Those could stop at 0.05 eV/Å, so either may be a shelf and no true minimum. It's the highest point of a path of several stages, not all of which DFT followed.", "reaction_energy_eV": {"rev-vdW-DF2": 0.8, "r²SCAN+rVV10": 0.88, "optB88-vdW": 0.82, "RPBE": 0.62, "range": "0.26 eV, 33% of their mean size (0.08 eV without RPBE)", "signs": "agree"}, "in_rev-vdW-DF2": {"apart": {"ZrBr4*": "Zr to 2 Si and 3 Zr; Br to 1 Zr (×3)", "SiH3*": "Si to 1 Si and 1 Zr; H to 1 Zr", "ZrBr3*": "Zr to 3 Si and 3 Zr; Br to 1 Zr (×3)", "SiH3Br*": "Si to 1 Zr; H to 1 Zr"}, "along_the_path": {"before": {"eV_against_the_top_on_the_structures_mesh": -0.19, "parting_Zr1–Br5_Å": 2.97, "forming_Br5–Si6_Å": 2.29, "bonded": "Zr to 2 Si and 2 Zr; Br to 1 Zr (×2)"}, "top": {"eV_against_the_top_on_the_structures_mesh": 0.0, "parting_Zr1–Br5_Å": 4.01, "forming_Br5–Si6_Å": 2.25, "bonded": "Zr to 2 Si and 2 Zr; Br to 1 Zr (×2); H to 1 Zr"}, "after": {"eV_against_the_top_on_the_structures_mesh": -0.06, "parting_Zr1–Br5_Å": 5.32, "forming_Br5–Si6_Å": 2.23, "bonded": "Zr to 2 Si and 2 Zr; Br to 1 Zr (×2); H to 1 Zr"}}, "at_the_top": {"bonds_to_the_slab_Å": {"Zr1–Si(s)": [2.57, 2.74], "Zr1–Zr(s)": [3.29, 3.55], "Br2–Zr(s)": [2.86], "Br4–Zr(s)": [3.06], "H8–Zr(s)": [2.25]}, "own_bonds_Å": {"Zr1–Br2": 2.69, "Zr1–Br3": 2.54, "Zr1–Br4": 2.63, "Br5–Si6": 2.25, "Si6–H7": 1.49, "Si6–H8": 1.52, "Si6–H9": 1.48}, "bader_charge_e": -0.09, "bader_charges_e": {"Zr1": 1.68, "Br2": -0.58, "Br3": -0.57, "Br4": -0.57, "Br5": -0.66, "Si6": 2.56, "H7": -0.63, "H8": -0.68, "H9": -0.64}, "work_function_eV": {"clean": 4.95, "with_it": 5.2}, "d_band_centre_of_the_bonded_atoms_when_clean_eV": 1.3, "largest_move_of_a_slab_atom_Å": 0.33, "wavenumbers_cm-1": "21i 22 25 31 48 59 63 67 70 82 97 120 127 149 168 207 245 260 384 602 719 776 822 868 1968 2171 2202"}}, "notes": ["SiH3Br* is taken as it lands from the gas, with no full bond from its Si to the slab. A form with one may be much lower, and may be the one in which it lands on another face."], "run_times": ["a search for a fragment's poses with the learned potential PET-MAD (59 atoms): 761 s on 16 vCPUs (Intel Xeon).", "a search for a step's saddles with the learned potential PET-MAD (63 atoms): 2,500 s on 16 vCPUs (AMD EPYC).", "rev-vdW-DF2 search for a saddle and its ends in our DFT code, with the learned potential PET-MAD choosing the steps, 2 runs (63 atoms): 284 to 2,395 s each on 16 vCPUs (AMD EPYC, Intel Xeon).", "rev-vdW-DF2 relaxation of a slab in our DFT code (54 atoms): 18 s on 16 vCPUs (AMD EPYC).", "rev-vdW-DF2 single point on a slab in our DFT code, with a search for lower electronic states, 3 runs (54 to 63 atoms): 10 to 330 s each on 16 vCPUs (AMD EPYC, Intel Xeon).", "r²SCAN+rVV10 single point on a slab in our DFT code, with a search for lower electronic states, 2 runs (54 to 63 atoms): 110 to 227 s each on 16 vCPUs (Intel Xeon).", "optB88-vdW single point on a slab in our DFT code, with a search for lower electronic states, 2 runs (54 to 63 atoms): 37 to 75 s each on 16 vCPUs (AMD EPYC, Intel Xeon).", "RPBE single point on a slab in our DFT code, with a search for lower electronic states, 2 runs (54 to 63 atoms): 42 to 68 s each on 16 vCPUs (Intel Xeon).", "searches for saddles and their ends with a learned potential, and not DFT (63 atoms): 24 s on one shared H100.", "rev-vdW-DF2 force constants of an adsorbate by finite differences in our DFT code, 2 runs (63 atoms): 202 to 249 s each on 16 vCPUs (AMD EPYC, Intel Xeon)."]}